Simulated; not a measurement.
{"formula": "Y10CoAl3", "space_group": "P6_3/mmc", "property": "a calculation that gave no result", "of": {"calculation": "small strains"}, "method": {"name": "small strains, for the crystal as relaxed in r²SCAN", "program": "The DFT code for the ground state"}, "notes": ["The remaining notes are on the crystal's structure and ground state.", "r²SCAN puts the magnetic metals Cr, Fe and Co too low in energy beside many of their compounds, so one that has been made can seem unstable, most of all where that element is among its competing phases.", "r²SCAN can give a metal moments that are too large, or that the real one lacks, and can choose the wrong order."], "structure": {"cell": {"a": 9.597, "c": 9.586}, "sites": [["Y", "2a", 0, 0, 0], ["Y", "6h", 0.5421, 0.0842, 0.25], ["Y", "12k", 0.2092, 0.4184, 0.0638], ["Co", "2c", "1/3", "2/3", 0.25], ["Al", "6h", 0.8867, 0.7734, 0.25]], "relaxed_in": "r²SCAN", "starting_structure": "a calculated one from the Materials Cloud three-dimensional crystals database, as copied in the data set Massive Atomic Diversity"}, "ground_state": {"method": "r²SCAN", "program": "dft", "energy_above_hull_meV_per_atom": 14, "magnetic_order": "ferrimagnetic"}, "notes_on_the_results": {"notes": ["A strained cell's electrons did not reach self-consistency."]}, "run_times": {"this_calculation": ["r²SCAN relaxation in a fixed cell for the elastic constants, 5 runs (28 atoms, 7×7×7 k-mesh, spin-polarised): from 7.3 min (4 steps) to 83 min (7 steps) on 16 vCPUs (AMD EPYC), summing to 2.0 h.", "r²SCAN relaxation in a fixed cell for the elastic constants, with its SCF unconverged, 5 runs (28 atoms, 7×7×7 k-mesh, spin-polarised): 23 min to 1.8 h each on 16 vCPUs (AMD EPYC), summing to 4.1 h.", "Together these used 97 vCPU-hours."]}}